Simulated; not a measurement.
{"what": "Modifying a surface, as before an etch: added O, on bare CoSi₂(111), ending in a Si–Co–Si trilayer", "coverage": "14 O atoms in the cell, which is 12.8 per nm², or 14/9 for each (1×1) cell of the unreconstructed face", "series": "The coverage changes, through 1, 4, 9, 14, 18 and 27 in the cell.", "method": "Plane-wave PAW DFT in our DFT code, with a smooth cutoff centred on 570 eV, a shifted 3×3 mesh, a dipole correction, and Gaussian smearing of 0.2 eV, extrapolated to zero. Slabs and gases were relaxed in r²SCAN+rVV10. RPBE and rev-vdW-DF2 are single points on the r²SCAN+rVV10 structures and lattice, and of those only rev-vdW-DF2 has dispersion. The cell keeps the untreated lattice, so a modified layer can be strained. Energies have no zero-point, thermal or spin–orbit terms, and none is a barrier. Each slab's energy had a search for lower electronic states, spin-polarised ones included. Each gas is the lowest of a few shapes, in each functional's own lowest spin, which needn't be the measured ground state.", "starting_surface": "Co₂₇Si₅₄, over 109.8 Å². The slab was cut from the bulk crystal, with 3 Si–Co–Si trilayers. The lowest is held at the bulk's places.", "search": "Basin hopping with short anneals, on the learned potentials PET-MAD-XS and PET-MAD-S (1.6), which have no spin, tried 10,240 structures, with the added atoms on the surface, in its bonds and beneath it. From the lowest, 400 more were tried on another learned potential. The lowest structures at a neighbouring coverage (after a further search) and with other added elements were also tried here, first on a learned potential. The structure shown was missed by this coverage's own search, and found by a further search from a neighbouring coverage's lowest. The surface's own atoms could move, but none was added or lost. A structure didn't count if a molecule had come off, if two like added atoms had bonded, if one lay among the held atoms, or if it stood over 6 Å above the starting top. DFT calculated 25 of them and relaxed 15, with PET-MAD-S choosing the optimiser's steps. DFT ranked them without spin, apart from the few that had a search for lower states, and then tried 22 of the others again with spin. The lowest in this cell needn't be the real surface's form, nor one that it can reach.", "known_errors": "This surface's values haven't been checked against measurements. On elemental metals, r²SCAN+rVV10 overbound 14 measured adatoms by a mean 12% of their bonds (0.41 eV), and RPBE erred by 5%. Against nine measured enthalpies of reactions among main-group gases, the bare electronic energies were off by a mean 2% (0.16 eV) in r²SCAN+rVV10, 8% in RPBE, 5% in rev-vdW-DF2 and 2% in HSE06. Against four of tungsten's fluorides, which also lack spin–orbit coupling, r²SCAN+rVV10 overbound by a mean 7% (0.9 eV). Removal energies haven't been checked against measurements, and aren't etch rates. They can jump by several eV between coverages, with how well the hole heals. Of about 1,600 whose remaining atoms another calculation also reached, a fifth were over 10% lower with the rest in its lowest known form. RPBE's removal energies can be far below the others'. In one test each on Si, TiN and HfO₂, relaxing the slabs in RPBE at its own volume raised them by 1, 5 and 19% (up to 0.65 eV), which closed under a fifth of that difference. A second search, twice as hard and from another seed, ended over 0.05 eV a cell above or below the first in 3 of 78 plain overlayers, and in 33 of 76 rebuilt layers. Those 33 differed by a median 3% of the mean reaction energy (0.04 eV), and four by over 10%. On the same structures and one k-point, VASP differed from our DFT code by a mean 0.7% in both 173 reaction energies (0.01 eV) and 100 removal energies (0.03 eV). Lower structures can still have been missed. A rebuilt layer's shift of levels depends on the structure that its search ended in, which all the methods share. In 76 such layers a second search moved it by a mean 22% (0.24 eV) in r²SCAN+rVV10, and by up to 2 eV, with a change of sign. It moved 78 plain overlayers' shifts by a mean 4%, and seven of those by 0.05 to 0.5 eV. ", "doubts": ["Some of these results are doubtful; see the notes after them."], "lowest_structure_in_r²SCAN+rVV10": "Back bonds broken in the cell: 37. Added atoms that lie beneath a neighbour: 2. Atoms other than H, N, O, S and halogens that lie over 1.2 Å from the starting places that they best match: 7 Co (up to 5.8 Å) and 10 Si (up to 3.5 Å; 3 lifted by over 1.5 Å, and at most 2.1). With so many moved, another matching of the atoms could give far fewer broken and new bonds. New bonds among the surface's own atoms: 33 Co–Si, 3 Si–Si and 2 Co–Co.", "reaction_energies_eV (negative is downhill)": [{"reaction": "1/2 O₂(g) → O(surface)", "mean_from_the_starting_surface": {"r²SCAN+rVV10": -4.14, "RPBE": -3.47, "rev-vdW-DF2": -3.88}, "methods_on_its_sign": "they agree", "mean_from_9_to_14_in_the_cell": {"r²SCAN+rVV10": -4.61, "RPBE": -3.9, "rev-vdW-DF2": -4.29}}, {"reaction": "O(g) → O(surface)", "mean_from_the_starting_surface": {"r²SCAN+rVV10": -6.97, "RPBE": -6.36, "rev-vdW-DF2": -6.96}, "methods_on_its_sign": "they agree"}, {"reaction": "H₂O(g) → O(surface) + H₂(g)", "mean_from_the_starting_surface": {"r²SCAN+rVV10": -1.66, "RPBE": -1.1, "rev-vdW-DF2": -1.46}, "methods_on_its_sign": "they agree"}], "taking_off_an_atom": {"about": "The energy to take one atom of the surface into the gas, alone or with ligands from within 5 Å. PET-MAD-S ranked up to 12 unlike atoms that have enough within that reach, mostly with only their own and the nearest others, and DFT relaxed what the easiest of those left behind. That had no further search, so each value is an upper bound on its reaction's energy in this cell. A lone atom was taken from a modified site. Bonds and moves are net changes, since a like atom can drop into the hole. Only these products were tried.", "from_this_surface": [{"leaves_as": "CoO(g)", "its_unpaired_electrons_in_r²SCAN+rVV10": 3, "energy_eV": {"r²SCAN+rVV10": 9.17, "RPBE": 7.44, "rev-vdW-DF2": 8.72}, "methods_on_the_sign": "they agree", "bonds_cut": {"Co–Si": 7, "Si–O": 2}, "net_bonds_gained_by_the_rest": {"Si–Si": 1}, "its_ligands": "It had none of its 1 ligand, and took 1 from other atoms.", "atoms_tried": 4, "largest_move_of_the_rest_Å": 0.48, "doubts": ["Some of these results are doubtful; see the notes after them."], "notes_on_the_results": {"doubts": ["It's magnetic in r²SCAN+rVV10 (2.4 μB over all atoms) but hardly or not at all in RPBE, so that may be r²SCAN's known excess of magnetism."]}}, {"leaves_as": "SiO(g)", "its_unpaired_electrons_in_r²SCAN+rVV10": 0, "energy_eV": {"r²SCAN+rVV10": 5.1, "RPBE": 3.33, "rev-vdW-DF2": 3.95}, "methods_on_the_sign": "they agree", "bonds_cut": {"Co–Si": 2, "Si–Si": 3, "Si–O": 2}, "net_bonds_gained_by_the_rest": {"Co–Si": 1, "Si–Si": 1}, "its_ligands": "It had none of its 1 ligand, and took 1 from other atoms.", "atoms_tried": 12, "largest_move_of_the_rest_Å": 1.21, "doubts": ["Some of these results are doubtful; see the notes after them."], "with_the_rest_in_its_lowest_known_form": {"about": "Another calculation reached a lower structure of the remaining atoms, by taking SiO off the surface with added O (14 in the cell), in another structure of that surface. Getting there from this one may take several hops, which weren't calculated.", "energy_eV": {"r²SCAN+rVV10": 4.99, "RPBE": 3.45, "rev-vdW-DF2": 3.66}}, "notes_on_the_results": {"doubts": ["It's magnetic in r²SCAN+rVV10 (2.7 μB over all atoms) but hardly or not at all in RPBE, so that may be r²SCAN's known excess of magnetism."]}}], "from_the_starting_surface": [{"leaves_as": "Co(g)", "its_unpaired_electrons_in_r²SCAN+rVV10": 3, "energy_eV": {"r²SCAN+rVV10": 6.18, "RPBE": 5.77, "rev-vdW-DF2": 6.63}, "methods_on_the_sign": "they agree", "bonds_cut": {"Co–Si": 7}, "atoms_tried": 1, "largest_move_of_the_rest_Å": 0.15}]}, "the_modified_layer": {"about": "All in r²SCAN+rVV10, as means over each group. For the surface's own atoms, two numbers are the values before and after the modification. Bonds are judged by distance. A back bond joins two of the starting surface's atoms, other than H and terminal groups, and counts as broken once it's 25% longer or another atom has gone into it. ICOHP (more negative for a stronger covalent bond, and not a bond energy) and the bond order ICOBI come from our DFT code's own, still provisional projection, and compare only between bonds of the same elements. Bader's charges are left out where their basins are in doubt. Löwdin's depend on the projection, and show only trends.", "added_atoms": [{"atoms": "12 O, bonded to 2 Si", "height_over_those_Å": 0.59, "Bader_charge_e": -1.67, "Löwdin_charge_e": -0.79, "O–Si": {"length_Å": 1.633, "range_Å": [1.56, 1.68], "ICOHP_eV": -8.63, "ICOBI": 0.76}}, {"atoms": "1 O, bonded to 3 Si, with at least one of those over 0.6 Å above it", "height_over_those_Å": -0.27, "Bader_charge_e": -1.76, "Löwdin_charge_e": -0.77, "O–Si": {"length_Å": 1.759, "ICOHP_eV": -6.03, "ICOBI": 0.51}}, {"atoms": "1 O, bonded to 2 Si, with at least one of those over 0.6 Å above it", "height_over_those_Å": -0.33, "Bader_charge_e": -1.71, "Löwdin_charge_e": -0.81, "O–Si": {"length_Å": 1.636, "ICOHP_eV": -8.34, "ICOBI": 0.7}}], "lowest_and_highest_added_atom_over_the_starting_top_Å": [-0.45, 2.99], "mean_distance_to_the_nearest_like_added_atom_Å": {"O": 2.53}, "the_surface's_atoms": [{"atoms": "2 Si, bonded to 1 O of the added atoms", "rise_Å": 0.31, "Bader_charge_e": [0.57, 1.03], "change_of_Löwdin_charge_e": 0.28, "back_bonds_an_atom": {"before": 4.0, "kept": 3.0, "broken": 1.0, "new": {"Si": 1.0, "Co": 0.5}}, "kept_back_bonds": {"to": "Co", "length_Å": [2.304, 2.291], "ICOHP_eV": [-1.76, -2.26], "ICOBI": [0.273, 0.36]}}, {"atoms": "2 Si, bonded to 2 O of the added atoms", "rise_Å": 1.08, "Bader_charge_e": [0.49, 1.93], "change_of_Löwdin_charge_e": 1.03, "back_bonds_an_atom": {"before": 3.5, "kept": 1.0, "broken": 2.5, "new": {"Si": 1.0}}, "kept_back_bonds": {"to": "Co", "length_Å": [2.284, 2.243], "ICOHP_eV": [-2.08, -3.11], "ICOBI": [0.354, 0.542]}}, {"atoms": "1 lifted Si, bonded to 2 O of the added atoms", "rise_Å": 2.1, "Bader_charge_e": [0.57, 1.8], "change_of_Löwdin_charge_e": 1.1, "back_bonds_an_atom": {"before": 4.0, "kept": 0.0, "broken": 4.0, "new": {"Si": 2.0}}}, {"atoms": "3 Si, bonded to 3 O of the added atoms", "rise_Å": 1.04, "Bader_charge_e": [0.41, 2.54], "change_of_Löwdin_charge_e": 1.46, "back_bonds_an_atom": {"before": 3.0, "kept": 0.7, "broken": 2.3, "new": {"Si": 0.3}}, "kept_back_bonds": {"to": "Co", "length_Å": [2.265, 2.287], "ICOHP_eV": [-2.42, -2.77], "ICOBI": [0.437, 0.473]}}, {"atoms": "1 Si, bonded to 4 O of the added atoms", "rise_Å": 1.12, "Bader_charge_e": [0.41, 3.35], "change_of_Löwdin_charge_e": 1.93, "back_bonds_an_atom": {"before": 3.0, "kept": 0.0, "broken": 3.0}}, {"atoms": "2 lifted Si, bonded to 4 O of the added atoms", "rise_Å": 1.91, "Bader_charge_e": [0.41, 3.33], "change_of_Löwdin_charge_e": 1.94, "back_bonds_an_atom": {"before": 3.0, "kept": 0.0, "broken": 3.0}}], "broken_back_bonds_in_the_cell": 37, "the_cell's_net_and_summed_absolute_moments_μB": {"after": [3.45, 4.0]}}, "levels_eV": {"work_function_before_and_after": {"r²SCAN+rVV10": [5.33, 4.84], "RPBE": [5.05, 4.6], "rev-vdW-DF2": [5.3, 4.93]}, "its_change": {"r²SCAN+rVV10": -0.49, "RPBE": -0.45, "rev-vdW-DF2": -0.37}}, "other_structures": {"others_that_r²SCAN+rVV10_relaxed_to_within_0.01_to_0.2_eV_a_cell": 1, "some_with_other_sites_or_bonds (which needn't be the next lowest)": [{"r²SCAN+rVV10_energy_above_this_one_eV_a_cell": 0.05, "added_atoms": "10 O bonded to 2 Si; 4 O bonded to 2 Si, with at least one of those over 0.6 Å above it. Broken bonds of the surface's own: 32. New ones: 28."}, {"r²SCAN+rVV10_energy_above_this_one_eV_a_cell": 1.57, "added_atoms": "13 O bonded to 2 Si; 1 O bonded to 2 Si, with at least one of those over 0.6 Å above it. Broken bonds of the surface's own: 24. New ones: 22."}]}, "structure": {"about": "Relaxed in r²SCAN+rVV10, in Cartesian Å, and without its 37 deepest atoms.", "cell": [[11.259, 0.0, 0.0], [-5.629, 9.75, 0.0], [0.0, 0.0, 27.0]], "added": ["O -1.64 9.43 12.58", "O 1.36 3.38 11.97", "O 0.41 7.98 11.59", "O 3.84 4.35 11.51", "O 1.85 0.91 11.48", "O -3.81 8.07 11.34", "O 6.25 0.81 11.23", "O 6.01 5.93 11.20", "O 1.79 5.86 11.18", "O 6.17 3.32 10.79", "O -0.51 1.78 10.76", "O -1.65 9.34 10.28", "O 8.31 2.21 9.97", "O 4.87 4.88 9.14"], "others": ["Si -0.40 9.36 11.50", "Si -2.89 9.37 11.50", "Si 2.28 4.30 10.94", "Si 1.07 2.21 10.83", "Si 5.21 4.61 10.71", "Si 0.73 6.82 10.46", "Si 6.77 7.02 10.24", "Si 6.71 1.96 10.11", "Si 9.80 1.70 9.42", "Co 1.83 3.23 8.95", "Si -2.71 6.50 8.85", "Co -0.37 6.64 8.68", "Si -1.66 8.58 8.67", "Si 3.64 9.46 8.39", "Si -0.01 4.40 8.36", "Si 5.47 7.91 8.34", "Si 1.80 7.72 8.29", "Si 3.64 4.27 8.23", "Si 1.90 1.12 8.22", "Si 5.56 1.20 8.15", "Co -3.68 8.67 7.54", "Co -0.13 2.21 7.51", "Co 1.86 5.49 7.41", "Co 0.03 8.79 7.28", "Co 3.75 2.23 7.25", "Co -1.88 5.33 7.21", "Si 3.78 6.59 6.82", "Si -5.62 9.74 6.66", "Si 9.27 3.18 6.66", "Si 1.80 3.26 6.59", "Si 7.53 0.04 6.55", "Si 7.52 6.44 6.55", "Si 5.69 3.30 6.52", "Si 3.72 0.04 6.49", "Si -0.02 6.51 6.44", "Co 9.41 1.04 6.06", "Co 5.68 7.55 6.01", "Co 3.74 4.42 5.91", "Co 1.82 1.08 5.90", "Co -1.90 7.62 5.89", "Co -0.04 4.29 5.89", "Co 1.88 7.58 5.87", "Co 5.62 1.13 5.87", "Co 7.53 4.30 5.85"]}, "notes_on_the_results": {"doubts": ["It's magnetic in r²SCAN+rVV10 (4.0 μB over all atoms) but hardly or not at all in RPBE, so that may be r²SCAN's known excess of magnetism.", "In r²SCAN+rVV10 the work function of the slab's held back has moved by -0.27 eV (5%), so the slab is thin for this layer."]}, "run_times": ["r²SCAN+rVV10 relaxation of the starting surface in our DFT code, with other functionals' single points (81 atoms): 1,165 s on 16 vCPUs (AMD EPYC).", "r²SCAN+rVV10 relaxations of a gas in our DFT code, with other functionals' single points, 7 runs (1 to 3 atoms): 29 to 3,318 s each on 8 vCPUs (AMD EPYC).", "relaxations with the treatment undone, on the learned potential PET-MAD-S (1.6): 28 s on 32 vCPUs (Intel Xeon 6975P-C).", "r²SCAN+rVV10 relaxations of the surfaces that products leave behind, in our DFT code, with other functionals' single points, 2 runs (80 to 93 atoms): 651 to 4,039 s each on 32 vCPUs (Intel Xeon, Intel Xeon 6975P-C).", "basin hopping on the learned potentials PET-MAD-XS and PET-MAD-S (1.6), 6 runs (95 atoms): 2,220 to 6,177 s each on 16 vCPUs (AMD EPYC).", "random changes to structures, with no calculation, 2 runs: 7 to 8 s each on 4 vCPUs (Intel Xeon).", "relaxations with a learned potential, and not DFT, 7 runs (95 atoms): 2 to 25 s each on one shared H100.", "r²SCAN+rVV10 relaxations of a coverage's candidates in our DFT code, with other functionals' single points, 5 runs (95 atoms): 1,676 to 4,961 s each on 32 vCPUs (AMD EPYC, Intel Xeon, Intel Xeon 6975P-C)."]}